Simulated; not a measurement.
{"defect": "interstitial O", "stack": "orthorhombic Hf₀.₅Zr₀.₅O₂ between W(001) electrodes with 6.0 more O per nm²", "series": ["Interstitial O, in a stack of orthorhombic Hf₀.₅Zr₀.₅O₂ between W(001) electrodes with 6.0 more O per nm², by its depth", "Interstitial O at the interface, for orthorhombic Hf₀.₅Zr₀.₅O₂ between electrodes, by the electrode", "Interstitials at interface 1, in a stack of orthorhombic Hf₀.₅Zr₀.₅O₂ between W(001) electrodes with 6.0 more O per nm², by the element"], "model": "The clean cell has 274 atoms and an area of 133 Å², with sides of 11.4 and 11.7 Å. It repeats the electrode and the oxide with no vacuum, so it's a shorted capacitor with two interfaces, whose outer planes of metal are 18.6 Å apart. The electrode is 6 atomic planes of bcc W(001). It's strained by +3.0% and −1.2% in the plane, to fit the oxide, which has r²SCAN's lattice. The oxide has 8 O atoms beyond its formula for each interface. Its interior is polarised across the layers, from interface 2 towards interface 1, and its planes of Hf and Zr alternate. From interface 1 to 2, its planes of 10 cations have 18, 20, 20, 20, 20, 20 and 18 O atoms before, between and after them. The learned potential PET-MAD annealed its faces from 2200 K, with springs that kept the electrode whole and the layers from mixing. r²SCAN took the lowest of 3 such stacks, tried 14 local disturbances on it (none of the last round lowered it by over 0.06 eV), and relaxed its atoms and period. It is one model, and a real interface has many structures. ", "method": "Plane-wave PAW DFT, with waves that fade out about a cutoff of 510 eV and end at 561, a shifted 2×2×1 k-mesh and 0.2 eV of Gaussian smearing, extrapolated to none. The meta-GGA r²SCAN relaxed all the atoms. The screened hybrid HSE06, the meta-GGA LAK and the GGA PBEsol are single points on its structures. Each functional's last run had a search for lower electronic states, and a free spin unless a note says otherwise. A hybrid gives the oxide the widest gap of these, and is the least suited to the metal. The learned potential PET-MAD tried it in 14 voids of this region, and relaxed 30 more starts around the best. r²SCAN relaxed 6 of the resulting forms. Before r²SCAN's lowest form was chosen, another learned potential relaxed 64 distortions of the best so far, which gave no new form to try. The lattice is the clean stack's. Every formation energy includes r²SCAN's step to a 4×4×1 mesh, which is −0.02 eV. The oxide's band edges are its bulk's in the same functional, lined up by the potential at its inner atoms. The cell is neutral, so any charge on the defect comes from the electrodes, whose Fermi level sets it. Every value is for this cell's 7.5 × 10¹³ defects per cm², with no correction to a lone defect. Inside the oxide that density favours smaller charges, lowers a positive defect's levels and raises a negative one's. No value has vibrations or temperature.", "known_errors": "Against 10 measured barriers for electrons, in stacks with stoichiometric interfaces, HSE06 was 1.34 eV off on average (42% of their size), mostly too low. That failed our check, as it did no better between like cases than predicting no change. Against 8 measured barriers for electrons, in stacks with oxidised interfaces, HSE06 was 0.80 eV off on average (25% of their size), mostly too low. That failed our check, as it did no better between like cases than predicting no change. A defect's shift of the barrier had the measured sign in 9 of 9 cases in HSE06, as a median over sites, though 7 of those medians were under 0.1 eV. No formation energy or size of a shift was checked. Where this model's barriers differ from a real gate's, a defect inside the oxide can take another charge there, and its energy differs by about its charge times that. In r²SCAN, doubling the cell's area (at one k-point) lowered the formation energies of charged defects inside the oxide by 0.07 to 0.21 eV in HfO₂ (four cases, averaging 3.5% of their mean size) and by 0.4 to 0.5 eV in SiO₂ (three, 23%). It moved two in amorphous Al₂O₃ by −0.1 and +0.7 eV, the second of which had rebuilt the small cell's glass, and two at an interface by up to 0.06 eV. A harder search, from other random starts, agreed within 0.02 eV in 22 of 23 sampled cases, and lowered one O vacancy in a glass by 1.4 eV (23%). Both used only PET-MAD. Further starts from another learned potential lowered 5 of 50 cases by over 0.1 eV, by a median of 0.4 eV (19%) and up to 4.8, and the method says whether this case had those. No search annealed, so a lower form can still be missed, above all in a glass.", "notes": ["The barrier's shift is this form's, and not the defect's in general. In r²SCAN another form, in which no atom has left its site, is 0.98 eV higher, and at this cell's density shifts it by +0.07 eV instead of +0.24.", "In LAK the spins of far atoms differ from the clean stack's, which adds noise to that energy."], "conventions": "A formation energy exchanges atoms with O₂ molecules. Edges and peaks count from the Fermi level, and the near atoms' places from the defect, with z rising through the oxide from interface 1 to 2. The barrier runs from the Fermi level to the oxide's conduction edge. The bands' shift fades towards a far electrode because the two are shorted. The barrier's shift follows that of the bands back to the nearer interface, and a positive one raises the electrode's effective work function. A peak is one in the density of Kohn–Sham states on the oxide's atoms near the defect, between −5 and +2.8 eV, and isn't a charge transition level. An orbital of both spins that lay wholly on those atoms would count as two states.", "formation_energy_eV": {"HSE06": -3.87, "LAK": -4.14, "r²SCAN": -4.18, "PBEsol": -4.15}, "electron_barrier_of_the_clean_interface_eV": {"HSE06": 1.6, "LAK": 1.27, "r²SCAN": 1.24, "PBEsol": 1.06}, "shift_of_that_barrier_eV": {"HSE06": 0.28, "LAK": 0.25, "r²SCAN": 0.24, "PBEsol": 0.2}, "agreement_of_the_functionals": {"formation_energy": "the same sign in all, with a spread of 0.31 eV, or 8% of its mean size", "shift_of_the_barrier": "the same sign in all, with a spread of 0.08 eV, or 33% of its mean size"}, "relaxed_structure": {"r²SCAN": {"bonds_angstrom": {"O275": {"Zr90": 2.04, "Zr89": 2.06, "W72": 2.07}}, "new_bonds_between_host_atoms_angstrom": {"W68–O263": 2.24, "W69–O79": 2.29, "Zr91–O263": 2.11}, "broken_bonds_angstrom": {"Zr89–O263": 4.05, "Zr90–O109": 3.22}, "largest_move_of_a_host_atom_angstrom": {"within 5 Å": 1.94, "beyond": 0.28}, "near_atoms_angstrom": {"O275": [0.0, 0.0, 0.0], "Zr90": [-0.7, 1.77, 0.75], "Zr89": [0.7, -1.78, 0.78], "W72": [0.71, 0.79, -1.78], "O263": [1.29, 2.08, -0.3], "O87": [-1.18, -2.3, 0.04], "O262": [2.51, -0.87, -0.21], "O109": [-0.1, -0.78, 2.63], "O259": [-2.53, 1.3, -0.4], "O110": [0.81, 1.88, 2.39], "W76": [-1.24, -2.23, -1.94], "O108": [-2.19, 0.95, 2.14], "O104": [2.28, -1.46, 2.22], "W73": [-1.79, 2.36, -1.98], "O79": [-0.98, 3.52, -0.44], "W61": [-1.43, 0.14, -3.47], "Hf121": [1.6, 0.19, 3.4]}}}, "other_minima_without_the_electronic_search": {"r²SCAN": [{"eV_higher": 0.16, "bonded_to": "two W and two Zr"}, {"eV_higher": 0.98, "bonded_to": "three W and one Zr"}, {"eV_higher": 1.09, "bonded_to": "three W"}]}, "electrons": {"HSE06": {"oxide_edges_nearest_the_defect_in_the_clean_stack_eV": {"valence": -3.97, "conduction": 1.6}, "those_edges_as_the_layer_of_defects_shifts_them_eV": {"valence": -3.78, "conduction": 1.78}, "peaks_that_it_adds_in_that_gap": "none found", "bader_electrons_gained_by_the_electrode": -1.06, "bader_charges": {"O275": -1.3, "Zr90": 2.59, "Zr89": 2.72, "W72": 0.85}, "their_changes_from_the_clean_stack": {"Zr90": -0.09, "Zr89": 0.03, "W72": 0.4}, "spin_on_the_near_atoms_muB": 0.0, "shift_of_the_oxide's_bands_eV_by_distance_from_that_interface": {"4 Å": 0.19, "7 Å": 0.19, "10 Å": 0.15, "12 Å": 0.11, "15 Å": 0.07}}, "LAK": {"oxide_edges_nearest_the_defect_in_the_clean_stack_eV": {"valence": -3.31, "conduction": 1.27}, "those_edges_as_the_layer_of_defects_shifts_them_eV": {"valence": -3.14, "conduction": 1.44}, "peaks_that_it_adds_in_that_gap": "none found", "bader_electrons_gained_by_the_electrode": -1.05, "bader_charges": {"O275": -1.3, "Zr90": 2.58, "Zr89": 2.71, "W72": 0.85}, "their_changes_from_the_clean_stack": {"Zr90": -0.08, "Zr89": 0.03, "W72": 0.41}, "spin_on_the_near_atoms_muB": 0.1, "shift_of_the_oxide's_bands_eV_by_distance_from_that_interface": {"4 Å": 0.18, "7 Å": 0.18, "10 Å": 0.14, "12 Å": 0.1, "15 Å": 0.07}}, "r²SCAN": {"oxide_edges_nearest_the_defect_in_the_clean_stack_eV": {"valence": -3.21, "conduction": 1.24}, "those_edges_as_the_layer_of_defects_shifts_them_eV": {"valence": -3.05, "conduction": 1.4}, "peaks_that_it_adds_in_that_gap": "none found", "bader_electrons_gained_by_the_electrode": -1.02, "bader_charges": {"O275": -1.28, "Zr90": 2.55, "Zr89": 2.67, "W72": 0.83}, "their_changes_from_the_clean_stack": {"Zr90": -0.08, "Zr89": 0.03, "W72": 0.39}, "spin_on_the_near_atoms_muB": 0.0, "shift_of_the_oxide's_bands_eV_by_distance_from_that_interface": {"4 Å": 0.17, "7 Å": 0.17, "10 Å": 0.14, "12 Å": 0.1, "15 Å": 0.07}}, "PBEsol": {"oxide_edges_nearest_the_defect_in_the_clean_stack_eV": {"valence": -2.81, "conduction": 1.06}, "those_edges_as_the_layer_of_defects_shifts_them_eV": {"valence": -2.68, "conduction": 1.19}, "peaks_that_it_adds_in_that_gap": "none found", "bader_electrons_gained_by_the_electrode": -0.97, "bader_charges": {"O275": -1.22, "Zr90": 2.43, "Zr89": 2.55, "W72": 0.8}, "their_changes_from_the_clean_stack": {"Zr90": -0.09, "Zr89": 0.04, "W72": 0.37}, "spin_on_the_near_atoms_muB": 0.0, "shift_of_the_oxide's_bands_eV_by_distance_from_that_interface": {"4 Å": 0.14, "7 Å": 0.14, "10 Å": 0.12, "12 Å": 0.08, "15 Å": 0.06}}}, "run_times": ["survey of an interstitial's places with the learned potential PET-MAD (275 atoms): 231 s on 16 vCPUs (AMD EPYC).", "search of the defect's forms with the learned potential PET-MAD (275 atoms): 387 s on 16 vCPUs (AMD EPYC).", "relaxation with r²SCAN, 8 runs (274 to 275 atoms): 97 to 699 s each on 32 vCPUs (AMD EPYC).", "single point with r²SCAN, 4 runs (274 to 275 atoms): 347 to 1,946 s each on 32 vCPUs (AMD EPYC).", "relaxations with a learned potential, and not DFT (275 atoms): 16 s on one shared H100.", "single point with HSE06 (274 atoms): 322 s on one H200.", "single point with HSE06 (275 atoms): 549 s on one H100.", "single point with LAK, 2 runs (274 to 275 atoms): 2,648 to 4,591 s each on 32 vCPUs (AMD EPYC).", "single point with PBEsol, 2 runs (274 to 275 atoms): 509 to 920 s each on 32 vCPUs (AMD EPYC)."]}